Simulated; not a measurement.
{"formula": "NbP", "space_group": "I4_1md", "property": "pair of antisites", "of": {"defect": "Nb and P on each other's sites", "charge": 0}, "method": {"name": "r²SCAN supercell, relaxed in a fixed cell", "program": "dft", "known_error": "It wasn't checked against measurement; in our tests larger cells changed it by up to 0.52 eV, and may change it by more where the two atoms aren't neighbours or leave their sites."}, "notes": ["Two nearby atoms of unlike elements, from among Nb and P, were exchanged in a supercell of 48 atoms that repeats every 9.4 Å, and all atoms were relaxed in the fixed cell."], "caution": "The crystal's structure or ground state is in some doubt; see the notes after the results.", "structure": {"cell": {"a": 3.34, "c": 11.448}, "sites": [["Nb", "4a", 0, 0, 0], ["P", "4a", 0, 0, 0.4171]], "relaxed_in": "r²SCAN", "starting_structure": "a calculated one from the Materials Project"}, "values": {"energy_to_exchange_two_nearby_atoms_eV": 5.92}, "ground_state": {"method": "r²SCAN", "program": "dft", "energy_above_hull_meV_per_atom": 0, "magnetic_order": "none"}, "notes_on_the_results": {"notes": ["The cheapest pair is Nb–P (2.55 Å), whose exchange takes 5.92 eV.", "The mean distance to the atoms that were nearest to each site goes from 2.54 to 2.54 Å with P on Nb's site (5 P and 1 Nb, which end at 2.21 to 3.16 Å) and from 2.54 to 2.91 Å with Nb on P's site (1 P and 5 Nb, which end at 2.42 to 3.38 Å). The distances that shorten by 0.4 Å or more, to under 3.6 Å, are 3 Nb–P from 3.33 to 2.57 Å, 2 Nb–P from 3.33 to 2.71 Å, 1 Nb–Nb from 4.20 to 3.50 Å, 1 P–P from 4.20 to 3.23 Å and 1 P–P from 4.20 to 3.53 Å. In all, 1 P and 1 Nb move by 1.0 to 1.1 Å.", "A learned potential (PET-OMat) gave DFT its first guesses, and found no other low minimum by pushing the atoms around this pair, leaving aside any in which it goes back. Also relaxed: Nb–P (2.54 Å), 0.97 eV higher. The relaxation kept any symmetry that the pair has, which may be all that stops its atoms from going back.", "The remaining notes are on the crystal's structure and ground state.", "The ground state's bands, in r²SCAN, touch or overlap only slightly, and that functional can close a real gap."]}, "run_times": {"this_property": ["The learned potential PET-OMat, relaxations of a supercell with an antisite pair, 2 runs (48 atoms, 1 defect position): 23 to 30 s each on 16 vCPUs (Intel Xeon).", "r²SCAN relaxation in a fixed cell, 4 runs (48 atoms, 3×3×3 k-mesh): from 1.9 min (4 steps) to 9.3 min (6 steps) on 16 vCPUs, summing to 28 min.", "r²SCAN single point, 5 runs: from 18 s (4 atoms, 2,304 k-points) to 9.3 min (48 atoms, 192 k-points) on 16 vCPUs, summing to 19 min.", "r²SCAN single point, 3 runs: from 7 s (4 atoms, 324 k-points) to 29 min (48 atoms, 3×3×3 k-mesh, spin-polarised) on 4 vCPUs (Intel Xeon), summing to 58 min.", "Together these used 17 vCPU-hours.", "Its runs, timed or not, include those on the perfect crystal."]}}